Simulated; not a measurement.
{"formula": "PbZrO3", "space_group": "R-3c", "property": "band gap", "method": {"name": "HSE06, without phonons or spin–orbit coupling, but for the values that name the coupling", "program": "dft", "known_error": "In our tests on 56 compounds of Tl, Pb or Bi, HSE06 without spin–orbit coupling missed the measured gap by 0.5 eV on average, and was usually too wide."}, "notes": ["The change that spin–orbit coupling makes to the gap is from HSE06 made self-consistent with it.", "In our tests on 16 gaps under 4 eV, HSE06 with the coupling was 0.2 eV narrower than measured on average, and it can be 1 eV narrower in an ionic crystal.", "Coordinates of k are in the reciprocal axes of the conventional cell."], "caution": "The crystal's structure or ground state is in some doubt; see the notes after the results.", "structure": {"cell": {"a": 5.864, "c": 14.259}, "sites": [["Pb", "6a", 0, 0, 0.25], ["Zr", "6b", 0, 0, 0], ["O", "18e", 0.4346, 0, 0.25]], "relaxed_in": "r²SCAN", "starting_structure": "a calculated one from the Open Quantum Materials Database"}, "values": {"band_gap_eV": 3.78, "gap_type": "direct", "valence_top_at": "zone-boundary point k = (0, 0.5, 1)", "conduction_bottom_at": "zone-boundary point k = (0, 0.5, 1)", "least_direct_gap_eV": 3.78, "band_gap_with_spin_orbit_eV": 3.42, "least_direct_gap_with_spin_orbit_eV": 3.42}, "ground_state": {"method": "r²SCAN", "program": "dft", "energy_above_hull_meV_per_atom": 50, "band_gap_eV": 3.2, "band_gap_with_spin_orbit_eV": 2.83, "magnetic_order": "none"}, "notes_on_the_results": {"notes": ["The remaining notes are on the crystal's structure and ground state.", "Another structure of this formula, a measured one (COD 2003071) in space group Pbam, lies 16 meV per atom below the crystal."]}, "run_times": {"this_property": ["HSE06 single point with band energies, 2 runs (10 atoms, bands at 1 k-point): 7 s (3×3×3 k-mesh) and 9 s (50 k-points) on 16 vCPUs (AMD EPYC).", "HSE06+SOC single point with band energies (10 atoms, 3×3×3 k-mesh, bands at 1 k-point): 39 s on 16 vCPUs (AMD EPYC).", "Together these used 15 vCPU-minutes."]}}